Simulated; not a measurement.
{"formula": "AgGa2", "space_group": "P-3m1", "property": "plasma frequency and Fermi velocity", "method": {"name": "r²SCAN", "program": "The DFT code and BoltzTraP2 26.3.1", "known_error": "In our tests on 28 metals, its plasma frequencies missed the measured ones by 13% in the median and were mostly too high, most of all in the magnets Fe and FeSn, at 1.7 and 2.6 times the measured."}, "notes": ["BoltzTraP2 interpolated the bands from 2807 irreducible k-points. The sums over the Fermi surface are at 300 K, without spin–orbit coupling. The plasma frequency is Drude's, unscreened. All electrons are taken to have one mean free path λ, which isn't calculated. Correlations that make electrons heavier are left out."], "structure": {"cell": {"a": 3.064, "c": 6.335}, "sites": [["Ag", "1a", 0, 0, 0], ["Ga", "2d", "1/3", "2/3", 0.3342]], "relaxed_in": "r²SCAN", "starting_structure": "a calculated one from the Alexandria database"}, "values": {"plasma_frequency_eV": 8.31, "rms_fermi_velocity_1e5_m_per_s": 12.8, "resistivity_times_mean_free_path_1e-16_ohm_m2": 9.53, "lowest_plasma_frequency_eV": 6.37, "highest_plasma_frequency_eV": 9.13, "resistivity_times_mean_free_path_along_best_axis_1e-16_ohm_m2": 8.12, "resistivity_times_mean_free_path_along_worst_axis_1e-16_ohm_m2": 14.6}, "ground_state": {"method": "r²SCAN", "program": "dft", "energy_above_hull_meV_per_atom": 53, "magnetic_order": "none"}, "notes_on_the_results": {"notes": ["The plasma frequency is 9.13 eV in the ab plane and 6.37 along c, with a root mean square of 8.31. On their own k-mesh, these sums have 0.28 states per eV and atom at the Fermi level.", "The resistivity times λ is 8.12 × 10⁻¹⁶ Ω m² in the ab plane and 14.6 along c, with a harmonic mean of 9.53.", "The remaining notes are on the crystal's structure and ground state.", "The crystal's relaxation began in space group C2/m with 3 atoms in the primitive cell, and ended within 0.03 Å of the higher symmetry of space group P-3m1."]}, "run_times": {"this_property": ["r²SCAN single point with band energies, 4 runs (3 atoms, 845 k-points): from 11 s (bands at 320 k-points) to 36 s (bands at 1,045 k-points) on 4 vCPUs (Intel Xeon), summing to 84 s.", "r²SCAN single point with band energies (3 atoms, 845 k-points, bands at 2,807 k-points): 10 s on 16 vCPUs (AMD EPYC).", "BoltzTraP2, band interpolation and Boltzmann transport, 3 runs (3 atoms, 4 bands): from 9 s (368 irreducible k-points) to 41 s (2,807 irreducible k-points) on 4 vCPUs (AMD EPYC), summing to 61 s.", "Together these used 12 vCPU-minutes."]}}